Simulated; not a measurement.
{"formula": "Pd2Ag4Au3", "space_group": "C2/m", "property": "Mössbauer parameters", "of": {"nucleus": "197Au"}, "method": {"name": "r²SCAN", "program": "dft", "known_error": "Those of linear gold(I) were 11 to 38% too small, and those of square-planar gold(III) up to 1.9 mm/s off, most of all where the measured one is near zero."}, "notes": ["Spin–orbit coupling is left out, which can move the gradients at and beside Au. In our tests it moved some heavy elements' by next to nothing, and Bi's in Bi₂Se₃ by over half."], "caution": "Some of these results are doubtful; see the notes after them.", "values": {"sites": {"Au1": {"isomer_shift_mm_per_s": null, "quadrupole_splitting_mm_per_s": 0.79, "Vzz_1e21_V_per_m2": 7.46, "asymmetry": 0.15, "Vzz_axis": "at 43° to its shortest bond (to Ag)"}, "Au2": {"isomer_shift_mm_per_s": null, "quadrupole_splitting_mm_per_s": -0.14, "Vzz_1e21_V_per_m2": -1.31, "asymmetry": 0.24, "Vzz_axis": "along its bonds to Ag and Pd"}}}, "structure": {"cell": {"a": 9.135, "b": 4.06, "c": 8.607, "beta": 109.31}, "sites": [["Pd", "4i", 0.3345, 0, 0.778], ["Ag", "4i", 0.0007, 0, 0.6682], ["Ag", "4i", 0.3327, 0, 0.1102], ["Au", "2a", 0, 0, 0], ["Au", "4i", 0.3315, 0, 0.4422]], "relaxed_in": "r²SCAN", "starting_structure": "a calculated one from the Alexandria database"}, "ground_state": {"method": "r²SCAN", "program": "dft", "energy_above_hull_meV_per_atom": 0, "magnetic_order": "none"}, "notes_on_the_results": {"notes": ["The parameters are for atoms at rest. Velocities are for the γ ray of 77.3 keV. The splitting has the sign of eQVzz, for the ground level's tabulated quadrupole moment Q of +547 mb (Stone, IAEA, INDC(NDS)-0833, 2021). A site's number counts its element's sites in the structure's order.", "At Au1 the isomer shift comes out as +1.09 mm/s.", "At Au2 the isomer shift comes out as +0.73 mm/s.", "At Au2, a coarser mesh of k-points changes the quadrupole splitting by 0.01 mm/s.", "By Löwdin's projections in the DFT code, Au1's d orbitals hold 9.78 electrons, and dxy + dx²−y² − (dxz + dyz)/2 − dz² is 0.00, with z along the axis of Vzz; Au2's d orbitals hold 9.78 electrons, and dxy + dx²−y² − (dxz + dyz)/2 − dz² is 0.00, with z along the axis of Vzz. These counts move charge from anions to cations, so they compare only between sites with like neighbours, and to about 0.03 electron. A positive imbalance makes Vzz more positive, but uneven p orbitals, which aren't counted, often outweigh it.", "The isomer shift is against a source in Pt, from the density at the nucleus by a straight line that is fitted to the measured shifts of 12 sites. It misses those by nearly a fifth of their range, so the shift isn't given as a value."]}, "run_times": {"this_property": ["r²SCAN single point with electric field gradients (9 atoms, 2,800 k-points): 69 s on 16 vCPUs (Intel Xeon).", "r²SCAN single point with electric field gradients on a coarser k-mesh as a check (9 atoms, 1,512 k-points): 56 s on 16 vCPUs (Intel Xeon).", "r²SCAN single point (9 atoms, 675 k-points): 19 s on 16 vCPUs (AMD EPYC).", "Together these used 38 vCPU-minutes."]}}